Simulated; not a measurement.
{"formula": "Y2Cu5Zn5", "space_group": "Pmmm", "property": "orbital make-up of the electronic states", "method": {"name": "r²SCAN, with Löwdin's projections of the states", "program": "our DFT code", "known_error": "In our tests on 61 crystals, our DFT code and VASP agreed within 0.05 eV on a centre and 1 point on a share nine times in ten, but another choice of orbitals often changes a share by 10 to 60% of itself, and typically moves a centre by 0.1 eV, or by 0.3 for an early metal's d and 0.7 for a metal's p."}, "notes": ["Our DFT code projects the states on free atoms' orbitals, made orthogonal by Löwdin's method, and our own script averages over energy, so counts and shares are approximate.", "A shell's centre is the mean energy of the middle 80% of its filled states, over all its element's atoms, and its marks are the means around their 10% and 90% points. Its count includes its share of the bonds, so a formally empty shell has one too.", "In our tests against measurement (in arXiv:1505.05245 and arXiv:2007.11150), r²SCAN put the d states of Zn and Cd 1.6 to 3.2 eV too high.", "Energies are from the Fermi level, and states are counted down to −12 eV, or −17 for Y 4d and Zn 3d. A shell may have gaps between its marks, so its centre is a mean and needn't be a level. Weight in a distant band can pull a mark far out, and the centre too.", "Densities of states are of both spins, and are converged to about 5%, except beside narrow peaks and in dips. Those at the Fermi level are averaged over about 0.1 eV, so beside a steep edge they take in its tail.", "The d shell of Y is wide enough to take in part of the neighbours' states, so its weight in the filled states and at the Fermi level can be too high."], "caution": "Some of these results are doubtful; see the notes after them.", "values": {"filled_shells": {"Y 4d": {"electrons_per_atom": 2.6, "centre_eV": -2.3, "lower_mark_eV": -6.5, "upper_mark_eV": -0.2}, "Cu 3d": {"electrons_per_atom": 9.8, "centre_eV": -3.15, "lower_mark_eV": -4.1, "upper_mark_eV": -2.3}, "Zn 3d": {"electrons_per_atom": 10.0, "centre_eV": -7.59, "lower_mark_eV": -8.0, "upper_mark_eV": -7.1}}, "states_at_the_fermi_level_per_eV_per_atom": 0.49, "mean_states_per_eV_per_atom_in_ranges_from_the_fermi_level": {"−1.5 to 0 eV": 0.45, "−0.3 to 0 eV": 0.51, "0 to 0.3 eV": 0.46, "0 to 1.5 eV": 0.4}, "shares_at_the_fermi_level_percent": {"Y 4d": 42, "Cu 3d": 9, "Zn 3d": 1, "the rest": 47}, "states_at_the_fermi_level_per_eV_per_atom_of_its_element": {"Y 4d": 1.24, "Cu 3d": 0.11, "Zn 3d": 0.013}}, "structure": {"cell": {"a": 4.055, "b": 5.134, "c": 8.947}, "sites": [["Y", "1a", 0, 0, 0], ["Y", "1g", 0, 0.5, 0.5], ["Cu", "1d", 0.5, 0, 0.5], ["Cu", "4v", 0.5, 0.2488, 0.2516], ["Zn", "1f", 0.5, 0.5, 0], ["Zn", "2q", 0, 0, 0.333], ["Zn", "2r", 0, 0.5, 0.1726]], "relaxed_in": "r²SCAN", "starting_structure": "a calculated one from the Alexandria database"}, "ground_state": {"method": "r²SCAN", "program": "our DFT code", "energy_above_hull_meV_per_atom": 42, "magnetic_order": "none"}, "notes_on_the_results": {"notes": ["Within 1.5 eV of the Fermi level the density of states, per eV and atom and averaged over about 0.1 eV, is highest (0.51) at −0.25 eV. Within 1.5 eV of the Fermi level it is lowest (0.22) at the upper end of that range.", "The rest of the states lies in shells that aren't named, such as most elements' outer s, or in no orbital, as between the atoms. At the Fermi level it is so large that the named shells are a poor description. Most metals' empty p shells aren't projected on, so their neighbours' counts and shares take in part of that weight.", "The remaining notes are on the crystal's structure and ground state.", "Another structure of this formula, one built by analogy with a form of La₂Cu₅Zn₅, in space group Pmmm too but with its atoms arranged differently, lies 42 meV per atom below the crystal."]}, "run_times": {"this_property": ["Our DFT code, r²SCAN single point with density of states (12 atoms, 252 k-points, 1,664-point k-mesh for the density of states): 37 s on 16 vCPUs (Intel Xeon)."]}}